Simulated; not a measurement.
{"film": "amorphous In–Ga–Zn oxide (In:Ga:Zn = 2:2:1)", "defect": "one added H", "method": "Plane-wave PAW DFT in VASP 6.6.1, with the potentials In_d, Ga_d_GW, Zn, O and H, at 450 eV, in a periodic amorphous cell of about 72 metal atoms, made self-consistent at the one k-point (¼, ¼, ¼). Each run begins with a rough one in PBEsol, which in a charged cell gives a BRMIX warning, as it starts from neutral atoms. Every run is a single point at a structure that r²SCAN relaxed in our DFT code, in a cell that a learned potential had quenched. A defect's structure is a minimum from a search about one site. It needn't be the lowest there, nor its charge the stable one. The cell has one defect for about 100 O, and a uniform background cancels any charge. Its O are matched to the perfect film's by the least movement, which also names any vacant site, and a distance from the defect is from the nearest of that site and its H. r²SCAN and LAK are meta-GGAs, and HSE06 is a screened hybrid. A quadrupole coupling, as NMR sees it, is C_Q = eQV_zz/h, where V_zz is the largest principal value in size of the electric field gradient at the nucleus, with the atoms at rest and no spin. η is that tensor's asymmetry, from 0 to 1, and near 1 the sign of C_Q means little. Q is 2.85783 for ²H, −25.58 for ¹⁷O, 772 for ¹¹⁵In, 107 for ⁷¹Ga and 122 for ⁶⁷Zn, in mb (Pyykkö, Mol. Phys. 116, 1328, 2018), the last good to 8%. The cores are frozen, so their polarisation is left out. The atoms described are any H, any hydroxyl's O, the nearest metal to any H on metal and, where electrons are trapped, the nearby metal or pair of metals whose spheres gain most s electrons in r²SCAN. Beside an H, those must also match the metals that hold the electrons in our DFT code. If that leaves no O or no metal, the most changed one is added, which is that within 4 Å whose 1s level the defect moves most, up or down. In, Ga and Zn count as bonded to O within 2.65, 2.35 and 2.5 Å, and to H within 2.45, 2.2 and 2.25, and H to O within 1.3.", "film's_making": "The film is modelled by 8 cubic, periodic and stoichiometric cells of 168 atoms, with no surface and no hydrogen of their own. A learned potential cooled each from a melt, at 10 K/ps from 1,900 to 700 K, at no pressure. r²SCAN relaxed the cells to zero pressure, though a cube keeps a shear stress of about 1 GPa, and aged them: it put a vacancy (neutral, and +2) or a proton at each O, or a hydride beside each metal atom, relaxed, undid that and relaxed again, and kept any form that was over 0.04 eV lower with no O–O or metal–metal bond. A wider search can still find lower ones. A sputtered or ALD film isn't made so, and its structure may differ.", "known_errors": "Against PySCF's r²SCAN with all electrons in 11 small molecules, the gradients at In, Ga and Zn were on average 10 to 12% too small with the usual potentials, and 2 to 4% with semicore ones, which free the next s and p shells. With either they were about 4% too small at O, and 3% too large at H. In four cells of amorphous InGaZnO₄, semicore potentials raised In's by 10%, Ga's by 9% and Zn's by 4%. No value here is corrected for that. In five defects' cells with the usual potentials, a cutoff of 600 eV or four k-points moved an element's in r²SCAN by under 1% on average. No larger cell was tried, and no second code has repeated a film.", "lab_check": "Against seven measured couplings of Zn, Ga and O in crystalline oxides and hydroxides, r²SCAN's median miss was 20%, which misses our bar of 15%, LAK's 20% and HSE06's 18%. r²SCAN's were 20 to 26% too small at three Ga, 43% at the one Zn, and up to 17% too large at three O. With semicore potentials, which we tried afterwards, its median miss was 18%. We found none at In or H, or in a film.", "series": "Quadrupole couplings: added H atoms in amorphous In–Ga–Zn oxide (In:Ga:Zn = 2:2:1)", "cell": {"name": "cell 4, site 142", "atoms_with_no_defect": "In28 Ga28 Zn14 O98", "side_Å": 13.07, "film's_density_g/cm³": 5.88}, "charge": "−1", "hydrogen_is": "a hydroxyl", "atoms_within_4_Å_of_the_defect_or_described_below,_by_their_numbers_in_this_cell,_xyz_in_Å": "H 168: 0.00 0.00 0.00; O 78: -0.62 0.72 -0.22; O 146: 0.89 -0.74 1.65; Ga 36: 0.12 2.13 0.81; O 82: 1.91 1.79 0.51; Ga 35: 0.29 -2.41 1.30; In 1: -2.50 0.20 -1.39; Zn 67: -0.92 -0.38 2.74; O 85: -1.81 -1.80 -1.64; O 81: -1.48 -2.02 1.81; O 86: 2.16 -0.19 -2.23; O 142: -0.41 1.72 2.57; In 3: 1.97 1.97 -1.78; O 94: 0.34 -3.31 -0.32; In 2: 2.90 -0.01 1.68; Ga 28: -0.31 -2.77 -2.03; O 75: -3.25 1.52 0.01; O 97: 3.36 -1.36 0.12; O 71: -1.75 0.99 -3.14; Zn 62: -0.53 2.46 -2.75; O 167: -0.62 3.75 0.34", "about_this_form": ["Its H is bonded as at charge +1, and metals nearby trap the two further electrons. Except in Ga-rich films with no In, such forms nearly always lie over their site's form at +1 in HSE06, even with the Fermi level at the conduction edge.", "The film doesn't go back once this defect is undone, so its changes include a lasting rearrangement."], "nuclei": [{"nucleus": "²H of atom 168", "is": "a hydroxyl's H", "neighbours_(and_how_many_O_each_metal_has)": "nearest O at 0.975 and 2.01 Å; its O has Ga at 1.90 Å (4 O), In at 2.26 Å (5 O)", "C_Q_MHz": {"r²SCAN": 0.271, "LAK": 0.271, "HSE06": 0.273}, "η": {"r²SCAN": 0.1, "LAK": 0.1, "HSE06": 0.1}}, {"nucleus": "¹⁷O of atom 78", "is": "a hydroxyl's O", "neighbours_(and_how_many_O_each_metal_has)": "Ga at 1.90 Å (4 O), In at 2.26 Å (5 O); H at 0.975 Å", "from_the_defect_Å": 0.97, "in_the_perfect_film": "Ga at 1.88 Å (4 O), Zn at 1.96 Å (4 O), In at 2.06 Å (6 O)", "moved_from_there_Å": 2.77, "in_the_perfect_film_in_r²SCAN": {"C_Q_MHz": 4.81, "η": 0.55}, "C_Q_MHz": {"r²SCAN": 7.1, "LAK": 6.97, "HSE06": 7.29}, "η": {"r²SCAN": 0.71, "LAK": 0.81, "HSE06": 0.68}}, {"nucleus": "¹¹⁵In of atom 3", "is": "a metal with a share of the trapped electrons", "neighbours": "O at 2.21, 2.24, 2.30, 2.47 and 2.63 Å; nearest metal Zn at 2.73 Å", "from_the_defect_Å": 3.31, "in_the_perfect_film": "O at 2.06, 2.09, 2.11, 2.27, 2.39 and 2.39 Å; nearest metal Ga at 2.88 Å", "moved_from_there_Å": 0.4, "s_electrons_gained_in_r²SCAN": 0.17, "in_the_perfect_film_in_r²SCAN": {"C_Q_MHz": 275, "η": 0.8}, "C_Q_MHz": {"r²SCAN": -316, "LAK": -328, "HSE06": -340}, "η": {"r²SCAN": 0.29, "LAK": 0.28, "HSE06": 0.28}}, {"nucleus": "⁶⁷Zn of atom 62", "is": "a metal with a share of the trapped electrons", "neighbours": "O at 1.95, 2.05 and 2.42 Å; nearest metal In at 2.73 Å", "from_the_defect_Å": 3.73, "in_the_perfect_film": "O at 1.92, 1.92, 1.96 and 2.17 Å; nearest metal Ga at 2.77 Å", "moved_from_there_Å": 0.89, "s_electrons_gained_in_r²SCAN": 0.07, "in_the_perfect_film_in_r²SCAN": {"C_Q_MHz": 24.2, "η": 0.22}, "C_Q_MHz": {"r²SCAN": 27.6, "LAK": 28.3, "HSE06": 28.2}, "η": {"r²SCAN": 0.67, "LAK": 0.7, "HSE06": 0.71}}], "other_atoms_within_4_Å": {"columns": "the atom (and its neighbours), its distance from the defect in Å, C_Q in MHz in the perfect film in r²SCAN, the same here in r²SCAN, LAK and HSE06, and η here in r²SCAN", "rows": ["O 146 (InGaZn) 2.01 4.83 4.07 3.81 4.25 0.92", "Ga 36 (4 O) 2.28 24.2 -15.3 -15.4 -15.9 0.56", "O 82 (In2GaZn) 2.66 4.50 3.14 2.99 3.25 0.71", "Ga 35 (4 O) 2.76 -17.1 -14.7 -14.9 -15.5 0.74", "In 1 (5 O, was 4 O) 2.86 241 -214 -212 -226 0.41", "Zn 67 (5 O) 2.91 -16.7 -20.1 -20.4 -20.7 0.89", "O 85 (In2Ga) 3.03 6.05 5.86 5.39 6.12 0.45", "O 81 (Ga2Zn) 3.09 5.15 5.06 4.70 5.26 0.58", "O 86 (In2Ga) 3.12 -4.42 4.08 3.71 4.26 0.79", "O 142 (Ga3Zn, was Ga2Zn) 3.12 3.63 3.81 3.67 3.89 0.27", "O 94 (InGa2) 3.34 4.92 5.04 4.74 5.19 0.73", "In 2 (6 O) 3.35 349 278 275 291 0.01", "Ga 28 (4 O) 3.45 -17.7 -17.3 -17.4 -18.0 0.94", "O 75 (In2Zn) 3.58 5.21 5.80 5.32 6.07 0.34", "O 97 (In3) 3.63 4.28 3.92 3.54 4.17 0.17", "O 71 (In2Zn) 3.73 4.73 5.25 4.78 5.50 0.45", "O 167 (In2Ga) 3.82 4.81 5.42 5.12 5.63 0.58"]}, "run_times": ["r²SCAN ground state, with core levels and field gradients, in VASP, 2 runs (168 to 169 atoms): 670 to 936 s each on 16 vCPUs (AMD EPYC).", "LAK ground state, with core levels and field gradients, in VASP (169 atoms): 760 s on 16 vCPUs (AMD EPYC).", "HSE06 ground state, with core levels and field gradients, in VASP (169 atoms): 3,327 s on 16 vCPUs (AMD EPYC)."]}